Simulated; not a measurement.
{"formula": "GdCrO3", "space_group": "Pnma", "property": "orbital make-up of the electronic states", "method": {"name": "r²SCAN+U (U = 1 eV on Cr), with Löwdin's projections of the states", "program": "our DFT code", "known_error": "In our tests on eleven compounds of Cr to Ni, VASP's U, which acts on other orbitals than our DFT code's, gave the d states 1 to 9 points more of the valence edge, in one made the lowest empty state another band's, and moved the d states' centre up by up to 0.4 eV and the anion's p down by up to 0.6 in the five where those were compared, while another choice of orbitals often changes a share by 10 to 60% of itself."}, "notes": ["Our DFT code projects the states on free atoms' orbitals, made orthogonal by Löwdin's method, and our own script averages over energy, so counts and shares are approximate.", "A shell's centre is the mean energy of the middle 80% of its filled states, over all its element's atoms, and its marks are the means around their 10% and 90% points. Its count includes its share of the bonds, so a formally empty shell has one too.", "What a shell has below the lowest energy that is counted, as in the 2s bands of N, O and F, is left out, so its count can be short.", "r²SCAN puts Gd's filled 4f states about 3 eV too high, and its empty ones too low.", "Energies are from the valence-band top, and states are counted down to −12 eV. A shell may have gaps between its marks, so its centre is a mean and needn't be a level. Weight in a distant band can pull a mark far out, and the centre too.", "The U lowers the filled states of the shell that it acts on and raises the empty ones, so these figures depend on its size.", "The shares of the highest filled and the lowest empty state are means over any states that are degenerate with them. Those within 0.3 eV can differ, since a flatter band nearby can outweigh that state.", "The rest of the states lies in shells that aren't named, such as most elements' outer s, or in no orbital, as between the atoms. Most metals' empty p shells aren't projected on, so their neighbours' counts and shares take in part of that weight.", "The d shell of Gd is wide enough to take in part of the neighbours' states, so its weight in the filled states can be too high.", "These states are calculated without spin–orbit coupling, which would split Gd 4f.", "The remaining notes are on the crystal's structure and ground state.", "In our tests on oxides, the gap in r²SCAN with a U missed measured ones by 0.5 eV on average, and was about as often too wide as too narrow.", "r²SCAN+U can choose the wrong magnetic order, or give one to a crystal that really has none."], "caution": "The crystal's structure or ground state is in some doubt; see the notes after the results.", "values": {"filled_shells": {"Gd 5d": {"electrons_per_atom": 1.2, "centre_eV": -3.73, "lower_mark_eV": -5.4, "upper_mark_eV": -1.5}, "Gd 4f": {"electrons_per_atom": 7.1, "centre_eV": -3.25, "lower_mark_eV": -3.7, "upper_mark_eV": -2.6}, "Cr 3d": {"electrons_per_atom": 4.1, "centre_eV": -2.3, "lower_mark_eV": -5.0, "upper_mark_eV": -0.2}, "O 2p": {"electrons_per_atom": 5.0, "centre_eV": -3.25, "lower_mark_eV": -5.1, "upper_mark_eV": -1.3}}, "shares_within_0.3_eV_of_the_valence_band_top_percent": {"Cr 3d": 56, "O 2p": 38, "Gd 5d": 2, "Gd 4f": 1, "the rest": 3}, "shares_within_0.3_eV_of_the_conduction_band_bottom_percent": {"Cr 3d": 78, "O 2p": 7, "Gd 4f": 4, "Gd 5d": 2, "the rest": 9}, "shares_of_the_highest_filled_state_percent": {"Cr 3d": 54, "O 2p": 41, "Gd 5d": 2, "Gd 4f": 1, "the rest": 2}, "shares_of_the_lowest_empty_state_percent": {"Cr 3d": 81, "O 2p": 5, "Gd 5d": 4, "Gd 4f": 2, "the rest": 9}}, "structure": {"cell": {"a": 5.536, "b": 7.611, "c": 5.311}, "sites": [["Gd", "4c", 0.0607, 0.25, 0.4848], ["Cr", "4a", 0, 0, 0], ["O", "4c", 0.4705, 0.25, 0.597], ["O", "8d", 0.2019, 0.5503, 0.6986]], "relaxed_in": "r²SCAN+U (U = 1 eV on Cr)", "starting_structure": "a measured one from the Crystallography Open Database"}, "ground_state": {"method": "r²SCAN+U", "program": "our DFT code", "energy_above_hull_meV_per_atom": 0, "magnetic_order": "antiferromagnetic", "kind_of_order_is_decided_in_this_method": false}, "notes_on_the_results": {"notes": ["The remaining notes are on the crystal's structure and ground state.", "The magnetic order is undecided, since the lowest states are too close to rank with confidence."]}, "run_times": {"this_property": ["Our DFT code, r²SCAN+U single point with density of states (20 atoms, 100 k-points, 880-point k-mesh for the density of states, spin-polarised): 3.7 min on 16 vCPUs (AMD EPYC)."]}}